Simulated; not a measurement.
{"formula": "CuCNH2S2", "space_group": "P2_12_12_1", "property": "second-order optical susceptibility", "method": {"name": "r²SCAN perturbation theory to third order, for the electrons at low frequency with the ions held", "program": "The DFT code, with our own scripts for the figures over directions", "known_error": "In our tests on 17 crystals with gaps over 1.5 eV in r²SCAN, a main entry was typically 15% from the one measured with infrared light and at worst 3 times it, in NaNO₂, and small entries were far rougher."}, "notes": ["The response has local fields but no excitons, and keeps r²SCAN's own gap, which is about 1.8 eV on its k-mesh, though a mesh can miss the band edges.", "d is half of χ⁽²⁾, in Voigt's notation with x, y and z along a, b and c. Symmetry, and Kleinman's at low frequency, gives the entries that aren't listed, and all change sign in the inverted crystal.", "A powder's d is Kurtz and Perry's root mean square over orientations, which ignores phase matching. The largest d is a size, without its sign.", "The remaining notes are on the crystal's structure and ground state.", "r²SCAN puts Cu's and Ag's filled d levels too high, so such a compound's gap is typically 0.6 to 1.1 eV too narrow, and can close."], "structure": {"cell": {"a": 5.922, "b": 6.651, "c": 9.5}, "sites": [["Cu", "4a", 0.0876, 0.2397, 0.1295], ["C", "4a", 0.0841, 0.0665, 0.7953], ["N", "4a", 0.0013, 0.0905, 0.6674], ["H", "4a", 0.0951, 0.0618, 0.5801], ["H", "4a", 0.1578, 0.6436, 0.846], ["S", "4a", 0.0889, 0.6066, 0.5619], ["S", "4a", 0.14, 0.0183, 0.3152]], "relaxed_in": "r²SCAN", "starting_structure": "a calculated one from the Materials Project"}, "values": {"powder_d_pm_per_V": 0.59, "largest_d_with_pump_and_harmonic_polarised_alike_pm_per_V": 0.8, "light_polarised_for_that_d": "at θ = 55° from z and φ = 45° from x", "d_pm_per_V": {"d14": -0.69}, "refractive_indices_for_light_polarised": {"along a": 2.541, "along b": 2.038, "along c": 2.311}, "miller_ratio_pm_per_V": 0.007}, "ground_state": {"method": "r²SCAN", "program": "dft", "energy_above_hull_meV_per_atom": 93, "magnetic_order": "none"}, "notes_on_the_results": {"notes": ["Miller's ratio is the powder's d over the cube of the mean linear susceptibility. The run bounds its own numerical error at 0.01 pm/V in an entry of d.", "The groups that contain hydrogen are held in one orientation here. In a real crystal such groups often turn or are disordered, which can average their share of the effect away. Copper's filled 3d levels lie too high in r²SCAN, which often makes the gap far too narrow, so the electrons' response may be several times too large."]}, "run_times": {"this_property": ["r²SCAN DFPT Raman tensors and χ⁽²⁾ with their ground state (28 atoms, 48 k-points, further k-points of its own for the field's response): 3.6 min on 16 vCPUs (Intel Xeon)."]}}